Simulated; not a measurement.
{"formula": "Ni9Ga2Te", "space_group": "P4/mmm", "property": "magnetic ground state among collinear orders", "method": {"name": "r²SCAN", "program": "dft", "known_error": "On metals of V to Ni other than oxides and halides in our tests, it told rightly whether a magnet has a net moment or is an antiferromagnet in 82 of 96, made strong magnets' net moments 14% too large on average, and gave moments to 13 of 22 that have no magnetic order. Its competing phases and elements may have used any of our builds. Put on one zero, their energies agreed within 0.13 meV per atom in nine of ten, but about one magnetic run in fifty ended in another state."}, "notes": ["The moments are spins alone, and a site's is that within a sphere whose radius is about 0.4 of its atom's shortest bond.", "A label such as Ni2 counts that element's sites, in the structure's order.", "The values with spin–orbit coupling rest on a further run, with no atom moved and the spins started along c. All the others leave it out.", "Moments that are too large can reverse the polarisation's sign, as they do in iron.", "In our tests r²SCAN made most magnetic metals' net moments too large, a few by over half. A weak moment can be several times too large, and even a large one may not be real."], "caution": "Some of these results are doubtful; see the notes after them.", "structure": {"cell": {"a": 3.606, "c": 10.735}, "sites": [["Ni", "1a", 0, 0, 0], ["Ni", "2e", 0, 0.5, 0.5], ["Ni", "2g", 0, 0, 0.3382], ["Ni", "4i", 0, 0.5, 0.1777], ["Ga", "2h", 0.5, 0.5, 0.3413], ["Te", "1c", 0.5, 0.5, 0]], "relaxed_in": "r²SCAN", "starting_structure": "a calculated one from the Alexandria database"}, "values": {"magnetic_order": "ferromagnetic", "kind_of_order_is_decided_in_this_method": false, "net_moment_μB_per_formula_unit": 1.87, "magnetisation_T": 0.16, "site_moments_μB": {"Ni2": 0.28, "Ni3": 0.31, "Ni4": 0.25}, "spin_polarisation_at_fermi_level_percent": -39, "with_spin_orbit": {"sizes_of_spin_moments_μB": {"Ni": {"from": 0.01, "to": 0.3}}, "net_spin_moment_μB_per_formula_unit": 1.74}, "without_it_on_the_same_k_points": {"sizes_of_spin_moments_μB": {"Ni": {"from": 0.01, "to": 0.3}}, "net_spin_moment_μB_per_formula_unit": 1.75}, "list_of_orders": [{"order": "parallel spins", "energy_meV_per_magnetic_atom": 0}, {"order": "spins opposed in none of the Ni2–Ni2 pairs at 2.55 Å, none of the Ni3–Ni3 pairs at 3.47 Å, all of the Ni4–Ni4 pairs at 3.82 Å and all of the bridged Ni4–Ni4 pairs at 5.25 Å", "energy_meV_per_magnetic_atom": 0.3}, {"order": "spins opposed in all of the Ni3–Ni3 pairs at 3.47 Å, all of the Ni4–Ni4 pairs at 3.82 Å and all of the bridged Ni4–Ni4 pairs at 5.25 Å (0.2 μB on only 3/4 of the Ni)", "energy_meV_per_magnetic_atom": 7.6}]}, "ground_state": {"method": "r²SCAN", "program": "dft", "energy_above_hull_meV_per_atom": 73}, "notes_on_the_results": {"notes": ["By their coarse meshes of k-points, the list's energies can be several meV off.", "The polarisation is averaged over about 0.1 eV, and is negative since it favours the minority spin.", "The magnetic order is undecided, since the lowest states are too close to rank with confidence. One of them has opposed spins and no net moment, and the values are for another. The pairs that Te bridges at over 140° are Ni–Te–Ni at 5.25 Å (180°). DFT often gives a metal weak moments that the real one lacks, so this one's may not be real.", "This is the lowest state found from 20 collinear starts. The list's distances and energies, per magnetic atom, are from rougher runs with fewer k-points, on the structure relaxed from parallel spins. With the full k-points, and relaxed only where that promised a gain, the best other state lies 0.8 meV per magnetic atom higher. The list leaves out further states, from +9.3 up. The atoms that count as magnetic here are 8/9 of the Ni."]}}